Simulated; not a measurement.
{"formula": "GdNiGa4", "space_group": "Cmcm", "property": "altermagnetism and spin splitting", "method": {"name": "r²SCAN", "program": "dft", "known_error": "Its classing of a given order agreed with a second analysis for all 137 antiferromagnets in our tests, so it is as sure as the calculated order and structure."}, "notes": ["The remaining notes are on the crystal's structure and ground state.", "r²SCAN can choose the wrong magnetic order in a metal."], "structure": {"cell": {"a": 4.086, "b": 15.305, "c": 6.517}, "sites": [["Gd", "4c", 0, 0.383, 0.25], ["Ni", "4c", 0, 0.7237, 0.25], ["Ga", "4a", 0, 0, 0], ["Ga", "4c", 0, 0.5728, 0.25], ["Ga", "8f", 0, 0.1876, 0.0522]], "relaxed_in": "r²SCAN", "starting_structure": "a calculated one from the Open Quantum Materials Database"}, "values": {"is_altermagnet": false, "largest_spin_moment_within_a_sphere_μB": 7.07}, "ground_state": {"method": "r²SCAN", "program": "dft", "energy_above_hull_meV_per_atom": 11, "magnetic_order": "antiferromagnetic"}, "notes_on_the_results": {"notes": ["In the calculated order, spins are parallel out to 4.09 Å, and opposed in all of the Gd–Gd pairs at 4.84 Å and in none at 5.60 Å. The real crystal's pattern can be another.", "It isn't an altermagnet, since a translation takes one spin's atoms to the other's, which makes the two spins' bands the same at every k-point. None of the orders that were searched is one."]}}